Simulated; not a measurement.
{"formula": "PtAg7", "space_group": "Fm-3m", "property": "phonon-limited electrical resistivity", "method": {"name": "Harmonic phonons and their coupling to the electrons by linear response in PBEsol, with spin–orbit coupling, and then the Boltzmann equation, whose result our own script scales to the converged plasma energy", "program": "dft", "known_error": "In our tests on 16 heavy metals it gave 0.6 to 1.3 times the measured resistivities, and typically 0.85 times."}, "notes": ["Its metals are perfectly ordered here, and a real alloy of them may not be. The resistivity is the ordered model's. Scattering by disorder is left out, and can far outweigh the phonons', so the disordered alloy's may be many times higher.", "The mesh of phonons stands for a supercell 11 Å wide. The electrons' smearing of 0.4 eV, with which the phonons were calculated, can hide a weak charge-density wave. For the sums over the Fermi surface, the phonons and their coupling were interpolated onto a much denser mesh.", "The wire is a square one along an edge of the cubic cell, whose walls scatter every electron diffusely. Wires in other directions may differ: in our two tests on cubic metals, they gave up to 7% more in NiAl, and about twice as much in ReO₃.", "In our tests on 19 superconductors, which were without spin–orbit coupling, λ in PBEsol missed the value inferred from experiment by a factor of 1.4 on average.", "It's in PBEsol since we don't run r²SCAN's linear response with spin–orbit coupling."], "caution": "Some of these results are doubtful; see the notes after them.", "values": {"resistivity_300K_microohm_cm": 2.8, "resistivity_rise_300K_percent_per_K": 0.35, "resistivity_77K_microohm_cm": 0.53, "resistivity_of_8nm_wire_along_best_of_three_axes_300K_microohm_cm": 21, "current_weighted_mean_free_path_300K_nm": 53, "drude_lifetime_300K_fs": 48, "electronic_thermal_conductivity_by_wiedemann_franz_300K_W_per_m_K": 260, "plasma_energy_eV": 6.0, "root_mean_square_fermi_speed_1e6_m_per_s": 1.0, "states_of_both_spins_at_fermi_level_per_eV_per_atom": 0.22, "electron_phonon_coupling_lambda": 0.09, "transport_electron_phonon_coupling": 0.09, "phonon_energy_below_which_half_of_the_transport_coupling_lies_meV": 13, "phonon_energy_below_which_half_of_the_resistivity_at_77K_lies_meV": 12}, "structure": {"cell": {"a": 8.146}, "sites": [["Pt", "4a", 0, 0, 0], ["Ag", "4b", 0.5, 0.5, 0.5], ["Ag", "24d", 0, 0.25, 0.25]], "relaxed_in": "r²SCAN", "starting_structure": "a calculated one from the Alexandria database"}, "ground_state": {"method": "r²SCAN", "program": "dft", "energy_above_hull_meV_per_atom": 0, "magnetic_order": "none"}, "notes_on_the_results": {"notes": ["The values aren't for the structure given, but for the one to which it relaxes again in PBEsol without spin–orbit coupling, where its volume is 3.3% smaller.", "In μΩ cm, the resistivity is 1207 times the transport coupling, λ_tr, over the square of the plasma energy in eV, times 0.98 for how fully 300 K excites the phonons, and times 0.99 for the rest: the current favours the states that scatter least, and the bands change within kT of the Fermi level. The rise with temperature and the value at 77 K are by Ziman's formula, which at 77 K lay 10 to 80% above the full Boltzmann equation in our tests.", "The mean free path isn't scaled to the converged plasma energy, and its convergence with the mesh for the Fermi surface wasn't checked. With an eighth of the points on the mesh for the Fermi surface, the resistivity comes out 6% lower, and the wire's differs by under 1%. That is usually mostly the coarser mesh's own error, and no error bar. The full mesh's density of states is within 3% of the converged one. The phonons' own mesh wasn't refined."]}, "run_times": {"this_property": ["PBEsol single point, 2 runs (8 atoms): 6 s (4×4×4 k-mesh) and 16 s (9×9×9 k-mesh) on 4 vCPUs (Intel Xeon).", "PBEsol relaxation (8 atoms, 7×7×7 k-mesh, 6 steps): 15 s on 4 vCPUs (Intel Xeon).", "PBEsol+SOC DFPT electron–phonon coupling with its ground state, Boltzmann resistivity and Eliashberg equations (8 atoms, 6×6×6 k-mesh, 2×2×2 q-mesh, 14×14×14 fine k- and q-mesh): 17 min on 60 vCPUs (Intel Xeon).", "Together these used 17 vCPU-hours."]}}